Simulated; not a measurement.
{"formula": "Tm5Re2O12", "space_group": "C2/m", "property": "electric field gradients and quadrupole couplings", "method": {"name": "r²SCAN", "program": "our DFT code", "known_error": "In our tests on 74 crystals, none a known magnet or with a U, 83 quadrupole couplings lay typically 10% from the measured ones, but small ones can be far off, and in four salts with nearly degenerate d orbitals Fe's Mössbauer splittings were mostly 1.6 to 3 times too large."}, "notes": ["The gradients are for atoms at rest. Vzz is the tensor's principal value of largest size. A coupling is the size of eQVzz/h, for the isotope's tabulated quadrupole moment Q (Stone, IAEA, INDC(NDS)-0833, 2021). A site's number counts its element's sites in the structure's order. The gradients are calculated with harder PAW data than usual, which can change the gradients at elements other than Re by about a tenth.", "Spin–orbit coupling is left out, which can move the gradients at and beside Re. In our tests it moved some heavy elements' by next to nothing, and Bi's in Bi₂Se₃ by over half.", "The gradients are those of the magnetic state, whose order, uneven filling of the orbitals or slight distortion can give a site a gradient or an asymmetry that the structure's symmetry forbids. Where it makes a site's atoms differ, the largest is given. An NQR line leaves out the hyperfine field of that order, which would split it.", "Any hyperfine field from the 4f moments of Tm is left out.", "The remaining notes are on the crystal's structure and ground state.", "Tm is calculated as trivalent, with its 4f electrons held in the core, so their moment and levels are left out. Its PAW file is pslibrary's, regenerated with an added f projector that was set by agreement with VASP.", "Tm's empty 4f level may really lie below the conduction band, and narrow the gap.", "The ground state's band edges weren't searched for again with spin–orbit coupling, so its gap with that may be too wide. The ground state's two gaps alone don't show whether spin–orbit coupling has inverted the bands.", "The ground state's values with spin–orbit coupling are our DFT code's without it, plus the changes that VASP finds in r²SCAN, since our DFT code can't add it with our PAW files that hold 4f electrons in the core.", "r²SCAN can choose the wrong magnetic order, or give one to a crystal that really has none."], "caution": "Some of these results are doubtful; see the notes after them.", "values": {"sites": {"Tm1": {"Vzz_1e21_V_per_m2": null}, "Tm2": {"Vzz_1e21_V_per_m2": null}, "Tm3": {"Vzz_1e21_V_per_m2": null}, "Re": {"Vzz_1e21_V_per_m2": 21.6, "asymmetry": 0.59, "Vzz_axis": "along c", "isotope": "187Re", "quadrupole_coupling_size_MHz": 1012, "highest_NQR_line_MHz": 287}, "O1": {"Vzz_1e21_V_per_m2": -6.42, "asymmetry": 0.36, "isotope": "17O", "quadrupole_coupling_size_MHz": 3.97, "highest_NQR_line_MHz": 1.16}, "O2": {"Vzz_1e21_V_per_m2": 4.97, "asymmetry": 0.65, "isotope": "17O", "quadrupole_coupling_size_MHz": 3.08, "highest_NQR_line_MHz": 0.863}, "O3": {"Vzz_1e21_V_per_m2": -1.52, "asymmetry": 0.37, "isotope": "17O", "quadrupole_coupling_size_MHz": 0.942, "highest_NQR_line_MHz": 0.275}, "O4": {"Vzz_1e21_V_per_m2": -3.91, "asymmetry": 0.69, "isotope": "17O", "quadrupole_coupling_size_MHz": 2.42, "highest_NQR_line_MHz": 0.674}}}, "structure": {"cell": {"a": 12.175, "b": 5.561, "c": 7.378, "beta": 107.92}, "sites": [["Tm", "2a", 0, 0, 0], ["Tm", "4i", 0.3026, 0, 0.1405], ["Tm", "4i", 0.3144, 0, 0.6769], ["Re", "4h", 0, 0.2137, 0.5], ["O", "4i", 0.0023, 0, 0.292], ["O", "4i", 0.4992, 0, 0.3196], ["O", "8j", 0.1536, 0.2522, 0.0726], ["O", "8j", 0.1667, 0.2544, 0.5864]], "relaxed_in": "r²SCAN", "starting_structure": "a measured one from the Crystallography Open Database"}, "ground_state": {"method": "r²SCAN", "program": "our DFT code", "energy_above_hull_meV_per_atom": 0, "magnetic_order_without_4f_moments": "ferromagnetic", "kind_of_order_is_decided_in_this_method": false}, "notes_on_the_results": {"notes": ["In 10²¹ V/m², Vzz comes out as +21.0 (asymmetry 0.28) at Tm1, −5.67 (asymmetry 0.88) at Tm2 and −9.84 (asymmetry 0.35) at Tm3. That isn't given as a value, since the 4f electrons are frozen as a round shell, which leaves out their own gradient.", "By Löwdin's projections, Re's d orbitals hold 4.98 electrons, and dxy + dx²−y² − (dxz + dyz)/2 − dz² is +0.18, with z along the axis of Vzz. These counts move charge from anions to cations, so they compare only between sites with like neighbours, and to about 0.03 electron. A positive imbalance makes Vzz more positive, but uneven p orbitals, which aren't counted, often outweigh it.", "Where the asymmetry is near 1, Vzz's sign and axis say little.", "The remaining notes are on the crystal's structure and ground state.", "The magnetic order is undecided, since the lowest states are too close to rank with confidence.", "In r²SCAN, a gap as narrow as this crystal's is often half the real one, or less."]}, "run_times": {"this_property": ["Our DFT code, r²SCAN single point with electric field gradients (19 atoms, 200 k-points, spin-polarised, 800 eV cutoff): 64 s on 16 vCPUs (AMD EPYC).", "Our DFT code, r²SCAN single point (19 atoms, 200 k-points, spin-polarised): 30 s on 16 vCPUs (AMD EPYC).", "Together these used 25 vCPU-minutes."]}}